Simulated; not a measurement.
{"material": "amorphous Ge₀.₇Zr₀.₃O₂ on monolayer WS₂", "family": "amorphous insulators on monolayer channels", "design": {"channel": "WS2", "host": "Ge", "guest": "Zr", "share": 0.3, "nitrogen": 0}, "what": "one periodic stack of amorphous Ge₀.₇Zr₀.₃O₂ and monolayer WS₂, with two interfaces", "formula": "W12Zr12Ge28H8O84S24", "method": "A stack is periodic, with one perfect trigonal prismatic sheet of 12 formula units between the two faces of a film of the insulator. The film was melted and quenched alone by the learned potential PET-MAD, with every mass set to 25 u, and four hydrogens on each face, which extra anions balance (two H₂O in an oxide). Restraints kept it within 21 Å, the anions apart, and each hydrogen on an anion near its face. That potential, with D3's dispersion, laid the sheet on the film and set the stack's height. Then r²SCAN+rVV10 relaxed its atoms for up to about eight steps at Γ, and r²SCAN at one other k-point lined up the sheet and the film's middle by the potentials at their atoms. The insulator's edges are medians over 6 cells of the glass alone, which PET-MAD quenched and r²SCAN relaxed. They are from PBE0 with 1/ε∞ of exact exchange, in one snapshot of PET-MAD's zero-point and 300 K vibrations. The sheet is cut from the 2H crystal, as r²SCAN+rVV10 relaxes that. Its edges are the free sheet's in HSE06, each moved as spin–orbit coupling moves r²SCAN's. The code is our DFT code, but for the crystal, the spin–orbit shifts and the glass's ε∞, which are VASP's.", "check_against_measurements": {"summary": "This method failed its check, against 20 barriers for holes by photoemission on MoS₂ and WS₂ of one or more layers. A change of insulator was 1.31 eV off (root mean square), where 0.5 was allowed and predicting no change gives 1.28. The values were 1.0 eV off, and the worst, one each of TiO₂ and ZnO, 2.5 eV. Three changes of channel on silica were 0.95 eV off, against 0.57. Six conduction edges by internal photoemission were from 0.4 eV too low to 1.4 eV too high. These figures are from before hydrogen was tethered to the anions in the melt. The channel's gap, which the barrier for electrons subtracts, is unchecked, as are the density, the permittivity and the bonds.", "properties": {}}, "caveats": ["The barriers rest on the dipoles of the film's faces, which the potential and the assumed amount of hydrogen set, and the standard errors leave that out. The potential feels no long-range field, and nothing keeps a film unpolarised. So a stack's barriers are for the film's middle, between faces whose own can differ by 2 eV. An insulator that is grown on a sheet may meet it quite differently, and its screening of the sheet's gap isn't included.", "A stack has a gap if r²SCAN gives it over 0.3 eV at its one k-point. The others are averaged in, and the mean is unsound if they are the majority.", "By our own rule, a cell is partly crystallised if its cations' strongest Bragg peak is over half a perfect crystal's. Glassy ones have 0.15 to 0.4 of it, and some lie between.", "The hybrid's gaps of these glasses can miss those of real films by about 2 eV either way. Silica's is 9.9 eV against a measured 8.9 (Afanas'ev and Stesmans, 2000).", "The quick quench leaves defects in some films, such as molecules of water, or silicon with under four anions."], "this_stack": {"electron_barrier_ev": 0.434, "hole_barrier_ev": 3.82, "r2scan_gap_at_one_k_point_ev": 2.246}, "mean_of_all_stacks": {"electron_barrier_ev": 0.662, "hole_barrier_ev": 3.59, "percent_with_a_gap": 100.0}, "partly_crystallised": false, "strongest_bragg_peak_of_the_cations": 0.219, "closest_pair_across_without_hydrogen": {"atoms": "S–O", "angstrom": 2.92}, "hydrogens_on_no_anion": 0, "quench_ps": 14.7, "structure_from_learned_potential": {"lattice_angstrom": [[10.97, 0.0, 0.0], [-5.485, 9.5, 0.0], [0.0, 0.0, 25.22]], "sites_fractional": [["W", 0.1723, 0.6637, 0.0513], ["S", 0.8384, 0.3323, 0.9892], ["S", 0.8381, 0.3308, 0.1128], ["W", 0.3385, 0.9973, 0.0513], ["S", 0.0051, 0.6654, 0.9904], ["S", 0.0052, 0.6635, 0.1131], ["W", 0.1721, 0.1643, 0.0514], ["S", 0.8392, 0.8313, 0.9895], ["S", 0.8379, 0.8318, 0.1134], ["W", 0.3389, 0.4975, 0.0508], ["S", 0.0056, 0.164, 0.9895], ["S", 0.0049, 0.1647, 0.1131], ["W", 0.504, 0.83, 0.0506], ["S", 0.1715, 0.4967, 0.9893], ["S", 0.1715, 0.4957, 0.1121], ["W", 0.5048, 0.3311, 0.0514], ["S", 0.1715, 0.9972, 0.9897], ["S", 0.1726, 0.9983, 0.1136], ["W", 0.6712, 0.6643, 0.0513], ["S", 0.3381, 0.3302, 0.9891], ["S", 0.3381, 0.3316, 0.1132], ["W", 0.8392, 0.9979, 0.051], ["S", 0.5053, 0.6643, 0.9888], ["S", 0.504, 0.6649, 0.1129], ["W", 0.6712, 0.1656, 0.0503], ["S", 0.3383, 0.8307, 0.9892], ["S", 0.3383, 0.8303, 0.113], ["W", 0.8375, 0.4974, 0.0515], ["S", 0.5039, 0.1644, 0.989], ["S", 0.5054, 0.1642, 0.1131], ["W", 0.0051, 0.8315, 0.052], ["S", 0.6717, 0.4978, 0.9893], ["S", 0.6715, 0.498, 0.1134], ["W", 0.0044, 0.3303, 0.0508], ["S", 0.672, 0.9977, 0.989], ["S", 0.6712, 0.9991, 0.111], ["O", 0.1309, 0.4689, 0.4229], ["O", 0.1554, 0.1361, 0.7664], ["O", 0.0119, 0.7605, 0.5795], ["O", 0.3962, 0.5393, 0.3751], ["Zr", 0.7511, 0.3495, 0.4112], ["Ge", 0.9283, 0.2457, 0.3191], ["O", 0.5616, 0.3608, 0.7354], ["O", 0.1151, 0.0542, 0.279], ["Ge", 0.0109, 0.162, 0.7596], ["O", 0.4839, 0.7246, 0.2846], ["Ge", 0.9561, 0.7036, 0.4281], ["O", 0.4687, 0.218, 0.534], ["Ge", 0.5573, 0.6174, 0.5662], ["Ge", 0.8757, 0.0329, 0.6527], ["Zr", 0.2373, 0.2461, 0.3154], ["O", 0.8714, 0.0857, 0.2845], ["Zr", 0.2714, 0.5761, 0.6459], ["O", 0.8699, 0.0424, 0.7961], ["Ge", 0.159, 0.7512, 0.5546], ["O", 0.9822, 0.3917, 0.2794], ["O", 0.4082, 0.9354, 0.2432], ["O", 0.3607, 0.3763, 0.8177], ["Zr", 0.9497, 0.9758, 0.3365], ["O", 0.6723, 0.1889, 0.7861], ["O", 0.2447, 0.9098, 0.3377], ["Zr", 0.5979, 0.6516, 0.3182], ["O", 0.2062, 0.8721, 0.6978], ["O", 0.9251, 0.1338, 0.5901], ["O", 0.5208, 0.0235, 0.8814], ["O", 0.4842, 0.6773, 0.6158], ["Ge", 0.3704, 0.9702, 0.8448], ["O", 0.2198, 0.8207, 0.871], ["O", 0.1376, 0.1621, 0.882], ["Ge", 0.542, 0.3319, 0.3055], ["O", 0.4246, 0.8081, 0.6839], ["O", 0.8491, 0.6945, 0.4856], ["O", 0.1496, 0.074, 0.3806], ["Ge", 0.0967, 0.2625, 0.5698], ["O", 0.8083, 0.9631, 0.5046], ["O", 0.4933, 0.0956, 0.6932], ["O", 0.633, 0.8664, 0.8268], ["Ge", 0.8134, 0.3472, 0.5469], ["O", 0.5895, 0.8441, 0.4272], ["O", 0.0605, 0.2231, 0.3481], ["Zr", 0.4681, 0.0601, 0.4987], ["O", 0.7689, 0.2999, 0.6876], ["O", 0.8161, 0.2168, 0.3718], ["O", 0.1582, 0.623, 0.7877], ["O", 0.3321, 0.7418, 0.43], ["O", 0.6658, 0.9604, 0.2286], ["O", 0.6464, 0.6194, 0.8047], ["O", 0.984, 0.1816, 0.6927], ["O", 0.3152, 0.6077, 0.5178], ["O", 0.2034, 0.6822, 0.6081], ["Ge", 0.2482, 0.1969, 0.827], ["Ge", 0.5855, 0.8106, 0.6689], ["Zr", 0.4983, 0.4908, 0.7609], ["O", 0.0565, 0.3272, 0.7891], ["O", 0.8516, 0.3701, 0.4809], ["O", 0.5888, 0.494, 0.2767], ["Zr", 0.0022, 0.8067, 0.6884], ["Zr", 0.6973, 0.0663, 0.8383], ["Ge", 0.6765, 0.0271, 0.3931], ["O", 0.5768, 0.9874, 0.3349], ["Ge", 0.6218, 0.2413, 0.7296], ["O", 0.5727, 0.6832, 0.5004], ["O", 0.1306, 0.8239, 0.4406], ["O", 0.7863, 0.8055, 0.3036], ["Ge", 0.523, 0.8962, 0.2748], ["Ge", 0.2751, 0.5968, 0.3865], ["O", 0.3743, 0.073, 0.4346], ["O", 0.7352, 0.9444, 0.705], ["O", 0.3903, 0.1985, 0.273], ["O", 0.7334, 0.6962, 0.5849], ["O", 0.6978, 0.9371, 0.6134], ["O", 0.2931, 0.9081, 0.5332], ["O", 0.3444, 0.113, 0.8372], ["O", 0.1066, 0.8071, 0.2257], ["O", 0.6709, 0.3122, 0.3322], ["O", 0.5318, 0.9046, 0.5239], ["O", 0.3166, 0.6225, 0.8778], ["Zr", 0.7379, 0.8175, 0.7752], ["O", 0.9132, 0.823, 0.3969], ["Ge", 0.1506, 0.4821, 0.7543], ["O", 0.8182, 0.9886, 0.3929], ["O", 0.1949, 0.608, 0.216], ["O", 0.8529, 0.1828, 0.8891], ["O", 0.4592, 0.4397, 0.5741], ["Ge", 0.1796, 0.6489, 0.8567], ["Ge", 0.1421, 0.5065, 0.4902], ["O", 0.9538, 0.9304, 0.6474], ["Ge", 0.2243, 0.9721, 0.3993], ["Ge", 0.4953, 0.4492, 0.4166], ["O", 0.3095, 0.5145, 0.7247], ["O", 0.8939, 0.5988, 0.6715], ["Ge", 0.377, 0.927, 0.7158], ["Ge", 0.3755, 0.3043, 0.5269], ["O", 0.0679, 0.6124, 0.5083], ["Zr", 0.2551, 0.9715, 0.2655], ["O", 0.2003, 0.1926, 0.5473], ["O", 0.015, 0.5241, 0.8826], ["O", 0.6056, 0.3846, 0.4392], ["O", 0.3676, 0.3852, 0.4673], ["Ge", 0.4546, 0.7531, 0.4799], ["Zr", 0.7577, 0.8177, 0.447], ["Ge", 0.1681, 0.5083, 0.2723], ["O", 0.0568, 0.3378, 0.517], ["O", 0.6906, 0.1591, 0.5518], ["O", 0.4275, 0.3314, 0.3594], ["Ge", 0.9084, 0.4515, 0.6628], ["O", 0.6335, 0.1155, 0.441], ["O", 0.6414, 0.6214, 0.3984], ["O", 0.9186, 0.821, 0.7528], ["O", 0.9021, 0.5511, 0.3949], ["O", 0.1985, 0.3934, 0.6149], ["O", 0.2119, 0.6217, 0.3271], ["O", 0.2446, 0.4015, 0.2713], ["O", 0.0754, 0.4933, 0.6925], ["Ge", 0.7192, 0.0116, 0.5482], ["O", 0.5928, 0.6855, 0.7126], ["Ge", 0.8441, 0.6458, 0.5541], ["O", 0.4018, 0.9139, 0.7831], ["O", 0.9365, 0.4013, 0.5994], ["O", 0.7493, 0.4635, 0.5618], ["H", 0.7904, 0.0402, 0.258], ["H", 0.1576, 0.6723, 0.22], ["H", 0.0095, 0.7784, 0.2196], ["H", 0.6488, 0.999, 0.1968], ["H", 0.2969, 0.5266, 0.8745], ["H", 0.0525, 0.1662, 0.8753], ["H", 0.9838, 0.5657, 0.9093], ["H", 0.904, 0.2841, 0.8861]]}, "structure_after_r2scan": {"lattice_angstrom": [[10.97, 0.0, 0.0], [-5.485, 9.5, 0.0], [0.0, 0.0, 25.22]], "sites_fractional": [["W", 0.1622, 0.6478, 0.0523], ["S", 0.8284, 0.317, 0.9898], ["S", 0.8277, 0.3142, 0.1143], ["W", 0.3287, 0.9817, 0.0521], ["S", 0.9947, 0.6496, 0.9912], ["S", 0.9954, 0.648, 0.1146], ["W", 0.1622, 0.1491, 0.0524], ["S", 0.829, 0.815, 0.99], ["S", 0.8283, 0.8158, 0.1149], ["W", 0.3286, 0.4815, 0.0519], ["S", 0.9959, 0.1481, 0.9901], ["S", 0.9947, 0.1485, 0.1146], ["W", 0.4939, 0.8139, 0.0512], ["S", 0.1614, 0.4806, 0.9898], ["S", 0.1612, 0.4796, 0.1136], ["W", 0.4949, 0.3154, 0.0525], ["S", 0.1617, 0.9822, 0.9902], ["S", 0.1635, 0.9833, 0.1149], ["W", 0.6619, 0.6488, 0.0525], ["S", 0.3287, 0.3147, 0.9899], ["S", 0.3286, 0.3158, 0.1147], ["W", 0.8293, 0.9819, 0.0519], ["S", 0.4959, 0.6478, 0.9896], ["S", 0.4944, 0.6487, 0.1143], ["W", 0.6613, 0.1497, 0.0511], ["S", 0.3278, 0.8149, 0.9896], ["S", 0.3288, 0.8146, 0.1141], ["W", 0.8277, 0.4816, 0.0527], ["S", 0.4939, 0.1494, 0.9896], ["S", 0.4954, 0.1485, 0.1143], ["W", 0.9954, 0.8163, 0.0529], ["S", 0.6617, 0.4821, 0.9902], ["S", 0.6613, 0.482, 0.1149], ["W", 0.9944, 0.3143, 0.0518], ["S", 0.6621, 0.9818, 0.9893], ["S", 0.6607, 0.9824, 0.1119], ["O", 0.1333, 0.4797, 0.4221], ["O", 0.164, 0.143, 0.7659], ["O", 0.015, 0.7642, 0.5795], ["O", 0.4018, 0.5585, 0.3778], ["Zr", 0.7552, 0.3523, 0.4109], ["Ge", 0.9303, 0.2502, 0.319], ["O", 0.5626, 0.359, 0.7333], ["O", 0.1153, 0.0592, 0.2802], ["Ge", 0.0159, 0.1626, 0.7592], ["O", 0.4759, 0.7245, 0.2831], ["Ge", 0.9599, 0.708, 0.4279], ["O", 0.4729, 0.2207, 0.5368], ["Ge", 0.5601, 0.6206, 0.5659], ["Ge", 0.878, 0.0364, 0.6519], ["Zr", 0.2371, 0.25, 0.3174], ["O", 0.8753, 0.0919, 0.2839], ["Zr", 0.2757, 0.5784, 0.6456], ["O", 0.8751, 0.041, 0.7952], ["Ge", 0.1624, 0.7538, 0.5552], ["O", 0.9855, 0.4003, 0.2821], ["O", 0.4073, 0.94, 0.2433], ["O", 0.3646, 0.3858, 0.8161], ["Zr", 0.9491, 0.9793, 0.3364], ["O", 0.6786, 0.1919, 0.7831], ["O", 0.2549, 0.924, 0.3386], ["Zr", 0.5881, 0.6533, 0.3201], ["O", 0.2101, 0.8769, 0.6934], ["O", 0.9271, 0.1384, 0.5895], ["O", 0.5258, 0.0282, 0.8783], ["O", 0.4873, 0.6822, 0.6147], ["Ge", 0.3732, 0.9791, 0.8438], ["O", 0.2211, 0.8294, 0.8685], ["O", 0.14, 0.171, 0.881], ["Ge", 0.5424, 0.3395, 0.3058], ["O", 0.4269, 0.8098, 0.684], ["O", 0.8539, 0.6996, 0.4856], ["O", 0.1496, 0.0793, 0.3818], ["Ge", 0.0989, 0.2646, 0.5692], ["O", 0.8103, 0.9651, 0.5049], ["O", 0.5001, 0.0967, 0.6895], ["O", 0.6292, 0.8667, 0.8205], ["Ge", 0.8162, 0.35, 0.5464], ["O", 0.5922, 0.8446, 0.4261], ["O", 0.0594, 0.2255, 0.3496], ["Zr", 0.4697, 0.0637, 0.4992], ["O", 0.7721, 0.302, 0.6844], ["O", 0.8141, 0.2176, 0.3708], ["O", 0.1748, 0.6283, 0.7879], ["O", 0.336, 0.7556, 0.4311], ["O", 0.6683, 0.967, 0.2306], ["O", 0.6507, 0.6199, 0.802], ["O", 0.9893, 0.1828, 0.6921], ["O", 0.3177, 0.6122, 0.5168], ["O", 0.2039, 0.6833, 0.6087], ["Ge", 0.2535, 0.2064, 0.8273], ["Ge", 0.5881, 0.8146, 0.6683], ["Zr", 0.5018, 0.4921, 0.758], ["O", 0.0576, 0.3277, 0.7882], ["O", 0.8569, 0.3707, 0.4806], ["O", 0.5896, 0.5016, 0.2777], ["Zr", 0.0059, 0.8104, 0.6846], ["Zr", 0.6998, 0.0675, 0.8357], ["Ge", 0.6773, 0.0282, 0.3927], ["O", 0.5765, 0.9852, 0.335], ["Ge", 0.6255, 0.242, 0.7268], ["O", 0.5754, 0.6866, 0.5004], ["O", 0.1342, 0.8289, 0.44], ["O", 0.7753, 0.8115, 0.3075], ["Ge", 0.5211, 0.8983, 0.274], ["Ge", 0.2774, 0.6115, 0.3866], ["O", 0.3732, 0.0839, 0.4373], ["O", 0.7384, 0.9471, 0.7042], ["O", 0.3897, 0.2045, 0.275], ["O", 0.7359, 0.6977, 0.5848], ["O", 0.6993, 0.9423, 0.613], ["O", 0.296, 0.9117, 0.5344], ["O", 0.3525, 0.1258, 0.8386], ["O", 0.1001, 0.8044, 0.2325], ["O", 0.6693, 0.3181, 0.3336], ["O", 0.5348, 0.9084, 0.5232], ["O", 0.3253, 0.6402, 0.8826], ["Zr", 0.7418, 0.8182, 0.7735], ["O", 0.9151, 0.8252, 0.3963], ["Ge", 0.1552, 0.4831, 0.7544], ["O", 0.8223, 0.9949, 0.3944], ["O", 0.1949, 0.6136, 0.2167], ["O", 0.8605, 0.1813, 0.8847], ["O", 0.4615, 0.4432, 0.5749], ["Ge", 0.1868, 0.6578, 0.857], ["Ge", 0.1438, 0.5096, 0.49], ["O", 0.954, 0.9327, 0.6442], ["Ge", 0.2274, 0.9803, 0.4001], ["Ge", 0.5027, 0.4516, 0.4193], ["O", 0.3115, 0.5132, 0.7228], ["O", 0.8975, 0.6011, 0.6691], ["Ge", 0.3791, 0.9311, 0.7136], ["Ge", 0.3788, 0.3058, 0.5285], ["O", 0.0698, 0.6154, 0.5089], ["Zr", 0.255, 0.9766, 0.2655], ["O", 0.2033, 0.1942, 0.5483], ["O", 0.019, 0.532, 0.8797], ["O", 0.6098, 0.3841, 0.4418], ["O", 0.3723, 0.3877, 0.4688], ["Ge", 0.4579, 0.7571, 0.4792], ["Zr", 0.7614, 0.8215, 0.4467], ["Ge", 0.1712, 0.5181, 0.2738], ["O", 0.0635, 0.3397, 0.5151], ["O", 0.6929, 0.1626, 0.5513], ["O", 0.4301, 0.3435, 0.3606], ["Ge", 0.9139, 0.4547, 0.6618], ["O", 0.6313, 0.1147, 0.4405], ["O", 0.6441, 0.622, 0.4], ["O", 0.9245, 0.825, 0.7491], ["O", 0.9048, 0.5543, 0.3955], ["O", 0.1997, 0.396, 0.6143], ["O", 0.2116, 0.635, 0.3276], ["O", 0.2474, 0.4107, 0.276], ["O", 0.0792, 0.4973, 0.6927], ["Ge", 0.721, 0.0148, 0.5477], ["O", 0.5964, 0.6869, 0.7103], ["Ge", 0.8477, 0.6488, 0.5539], ["O", 0.4013, 0.9242, 0.7812], ["O", 0.9418, 0.406, 0.5979], ["O", 0.7517, 0.4663, 0.5605], ["H", 0.7918, 0.0453, 0.2576], ["H", 0.1581, 0.6785, 0.2213], ["H", 0.0073, 0.7723, 0.2187], ["H", 0.6512, 0.9847, 0.1943], ["H", 0.3252, 0.5552, 0.8719], ["H", 0.0565, 0.1792, 0.8751], ["H", 0.9857, 0.5696, 0.9073], ["H", 0.9023, 0.282, 0.888]]}, "definitions": "The barrier for holes is the channel's valence edge less the insulator's, and that for electrons is the insulator's conduction edge less the channel's. By our own rule, the glass's valence edge passes over one filled level for every 20 anions, which in oxides usually puts it 0.2 to 0.7 eV under the highest, and with nitrogen can put it further. Its conduction edge passes over up to as many empty levels that are spread over fewer than ten atoms.", "run_times": ["r²SCAN and HSE06 on the channel in our DFT code, 2 runs (3 to 12 atoms): 22 to 28 s each on 16 vCPUs (AMD EPYC, Intel Xeon).", "melt, quench and vibrations of the glass with PET-MAD, 6 runs (111 atoms): 2,036 to 2,471 s each on 4 vCPUs (AMD EPYC).", "r²SCAN relaxation of the glass in our DFT code, 6 runs (111 atoms): 193 to 718 s each on 16 vCPUs (AMD EPYC, Intel Xeon).", "levels of the glass in our DFT code, once with HSE06 and twice with dielectric-dependent PBE0, 6 runs (111 atoms): 294 to 1,999 s each on 16 vCPUs (AMD EPYC, Intel Xeon).", "melt and quench of the film with PET-MAD, 16 runs (132 atoms): 1,070 to 3,386 s each on 4 vCPUs (AMD EPYC, Intel Xeon).", "relaxation of the sheet on the film with PET-MAD and D3, 16 runs (168 atoms): 428 to 633 s each on 4 vCPUs (AMD EPYC).", "r²SCAN+rVV10 relaxation of the stack in our DFT code, 16 runs (168 atoms): 68 to 297 s each on 16 vCPUs (AMD EPYC, Intel Xeon)."]}